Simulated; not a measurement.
{"formula": "Ga4B6O15", "space_group": "R3", "property": "piezoelectric response", "method": {"name": "r²SCAN, from the Berry phases and stresses of strained cells, the Born charges and the vibrations at Γ, at 0 K", "program": "dft", "known_error": "In our tests of r²SCAN on three crystals like wurtzite, d₃₃ was 2 to 20% from the measured one, and a soft crystal's coefficients, or those whose electrons' and atoms' parts largely cancel, can be much further off."}, "notes": ["The coefficients are the independent ones of one domain, in Voigt's notation, with x along a and y in the plane of a and b. e is for a held strain, and d for a free crystal. Both change sign in the inverted crystal.", "The remaining notes are on the crystal's structure and ground state.", "The gap in r²SCAN is typically 20 to 30% too narrow, by our tests."], "caution": "Some of these results are doubtful; see the notes after them.", "structure": {"cell": {"a": 11.854, "c": 6.572}, "sites": [["Ga", "3a", 0, 0, 0], ["Ga", "9b", 0.0283, 0.7707, 0.0593], ["B", "9b", 0.1832, 0.0448, 0.3174], ["B", "9b", 0.1953, 0.725, 0.3241], ["O", "9b", 0.0538, 0.1528, 0.1888], ["O", "9b", 0.0717, 0.6842, 0.2629], ["O", "9b", 0.1542, 0.1201, 0.8558], ["O", "9b", 0.1614, 0.0337, 0.5264], ["O", "9b", 0.1779, 0.7968, 0.9006]], "relaxed_in": "r²SCAN", "starting_structure": "a guess, made by putting other elements into another crystal's structure, and relaxing or resizing it with learned potentials"}, "values": {"largest_longitudinal_e_C_per_m2": 0.2, "largest_longitudinal_d_pC_per_N": 2.3, "largest_shear_d_pC_per_N": 4.5, "size_of_hydrostatic_d_pC_per_N": 0.5, "largest_longitudinal_g_mV_m_per_N": 41.9, "largest_thickness_coupling_k2_percent": 0.5, "largest_shear_thickness_coupling_k2_percent": 1.2, "largest_clamped_film_e31f_C_per_m2": 0.24, "largest_harvesting_figure_GPa": 1.1, "e_C_per_m2": {"e11": 0.0, "e14": 0.02, "e15": -0.06, "e22": -0.18, "e31": -0.05, "e33": -0.01}, "d_pC_per_N": {"d11": 0.1, "d14": 0.4, "d15": 0.1, "d22": -2.2, "d31": -0.3, "d33": 0.1}, "elastic_constants_GPa": {"C11": 129, "C12": 47.4, "C13": 74.4, "C33": 340, "C44": 75.2, "C14": -13.6, "C15": 1.8}}, "ground_state": {"method": "r²SCAN", "program": "dft", "energy_above_hull_meV_per_atom": 29, "magnetic_order": "none"}, "notes_on_the_results": {"notes": ["The longitudinal e is largest in size along (x, y, z) = (0.00, 0.97, 0.25), at −0.20 C/m². Of that, +0.11 comes from the electrons with the atoms held, and −0.31 from the atoms' shifts.", "A plate's most nearly longitudinal thickness vibration has a coupling k² of up to 0.5%, with the plate's normal along (x, y, z) = (0.00, 1.00, 0.04). Along it, the static permittivity with the cell held is 6.0, and the stiffness against stretching is 131 GPa. A shear thickness vibration's k² is up to 1.2%, with the normal along (x, y, z) = (−0.47, 0.88, 0.10). Its motion is along (x, y, z) = (0.82, 0.48, −0.32), with an e of 0.15 C/m² in size and a stiffness at zero field of 36.2 GPa. The static permittivity along that normal is 6.0.", "In a film that its substrate holds in the plane, the transverse coefficient e₃₁,f, which is the charge on its faces for a stretch in the plane, is up to 0.24 C/m² in size, with the film's normal along (x, y, z) = (0.00, 1.00, 0.06). With that normal, e₃₁,f is +0.24 C/m² for a stretch along (x, y, z) = (0.99, 0.01, −0.16), against +0.11 for one across that. Of the +0.24, +0.07 comes from the electrons with the atoms held, and +0.17 from the atoms' shifts, to which the vibration at 359 cm⁻¹ (63% O and 30% Ga, by kinetic energy) gives +0.14. The harvesting figure e₃₁,f²/ε is up to 1.1 GPa, with the normal along (x, y, z) = (0.00, 1.00, 0.05), where the film's relative permittivity is 6.0.", "In size, the largest longitudinal d is 2.3 pC/N, along (x, y, z) = (0.00, 1.00, 0.04). The largest voltage coefficient g of a plate with electrodes on its faces, which is d over the free crystal's permittivity, both along its normal, is 41.9 mV m/N, along (x, y, z) = (0.00, 1.00, 0.04). The largest shear coefficient of any cut is 4.5 pC/N in size, with the field along (x, y, z) = (1.00, 0.00, 0.04), and the shear in a plane that contains the field. The hydrostatic coefficient, which is the polarisation that an equal pressure on all sides gives, is 0.5 pC/N in size. For a field along the polar axis, in whichever sense gives the larger result, the least of the three principal strain coefficients is −0.1 pC/N. That is no further from zero than its error of 0.8 pC/N, so its sign isn't settled."]}, "run_times": {"this_property": ["r²SCAN DFPT Γ-point phonons, permittivity and Born charges with their ground state (25 atoms, 32 k-points, further k-points of its own for the field's response): 28 s on 16 vCPUs (AMD EPYC).", "r²SCAN single point with Berry-phase polarisation (25 atoms, 4×4×4 k-mesh): 16 s on 4 vCPUs (Intel Xeon).", "r²SCAN single point with Berry-phase polarisation, 4 runs (25 atoms, 4×4×4 k-mesh): 8 to 9 s each on 16 vCPUs (AMD EPYC), summing to 35 s.", "Together these used 18 vCPU-minutes."]}}